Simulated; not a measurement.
{"material": "amorphous Ga₀.₅Hf₀.₅O₁.₅N₀.₁₇ on GaN", "family": "amorphous insulators on GaN and silicon carbide", "design": {"channel": "GaN", "host": "Hf", "guest": "Ga", "share": 0.5, "nitrogen": 0.1}, "what": "one periodic stack of amorphous Ga₀.₅Hf₀.₅O₁.₅N₀.₁₇ and GaN(0001), with two interfaces", "formula": "Ga142Hf22H18N128O74", "method": "Quenched from the melt with the learned potential PET-MAD, and partly relaxed in r²SCAN with the channel's inner planes held. The barriers use this stack's line-up, HSE06 edges for the channel, and dielectric-dependent PBE0 edges for the vibrating glass. The channel is two mirrored halves, whose backs are capped with hydrogen and face each other across a gap.", "check_against_measurements": {"summary": "Barriers for holes were compared with 18 photoemission values from three groups, mostly of simple oxides on GaN. A change of insulator within one group's values was 0.63 eV off, against 1.03 eV for predicting no change, but among the metal oxides alone it was hardly better than predicting no change. Barriers for electrons failed the same check (1.6 eV off, no better than no change), and oxynitrides, the interface's own dipole and the other properties are unchecked.", "properties": {"barrier for holes": {"bar": "missed, with an error in a change of 0.63 eV, where 0.5 was allowed and predicting no change gives 1.03", "least_change_taken_as_resolved": "0.65 eV"}}, "failed": {"barrier for electrons": "an error in a change of 1.63 eV, against a bar of 0.50 and 1.60 for predicting no change"}}, "known_limit": "Against 12 measured cases on GaN and SiC, ten of this method's conduction edges were within about 0.8 eV, as often high as low. MgO's was about 3 eV too low, and that of an oxide of Al and Ti 1.5 eV too high. So a change in the barrier for electrons between insulators was no better than predicting none.", "caveats": ["By our own rule, a cell is partly crystallised if its cations' strongest Bragg peak is over half a perfect crystal's. Glassy ones have 0.15 to 0.4 of it, and some lie between.", "The hybrid's gaps of these glasses can miss those of real films by about 2 eV either way. Silica's is 9.9 eV against a measured 8.9 (Afanas'ev and Stesmans, 2000), and MgO's barriers on GaN are 2.3 eV for holes and 0.1 for electrons, against a measured 1.2 and 2.8 (Supardan and colleagues, 2019)."], "against_photoemission": "This very pair wasn't compared. In the check's Ga₂O₃ on GaN, the insulator's conduction edge over the channel's valence edge is 0.38 eV below one group's measured value, and the barrier for holes is within 0.1 eV of one group's measured value. In the check's HfO₂ on GaN, the barrier for holes is 0.31 eV above the median of 2 series of measurements (whose values span 1.3 eV). Nitrogen moves the valence edge, and this design may miss by another amount.", "quench_ps": 13.8, "partly_crystallised": false, "strongest_bragg_peak_of_the_cations": 0.31, "barriers_ev": {"electrons": 1.135, "holes": 0.752}, "r2scan_gap_at_one_k_point_ev": 1.826, "largest_force_left_ev_angstrom": 0.07, "structure_from_learned_potential": {"lattice_angstrom": [[9.567, 5.524, 0.0], [-9.567, 5.524, 0.0], [0.0, 0.0, 46.34]], "sites_fractional": [["Ga", 0.0025, 0.5063, 0.6049], ["Ga", 0.1652, 0.8383, 0.6035], ["Ga", 0.9982, 0.0045, 0.6053], ["Ga", 0.1644, 0.3362, 0.6056], ["Ga", 0.33, 0.6693, 0.6038], ["Ga", 0.3314, 0.1696, 0.6029], ["Ga", 0.4963, 0.5055, 0.6035], ["Ga", 0.6653, 0.8394, 0.608], ["Ga", 0.4986, 0.001, 0.6055], ["Ga", 0.6696, 0.3379, 0.6055], ["Ga", 0.8319, 0.6714, 0.6055], ["Ga", 0.8339, 0.1691, 0.6046], ["N", 0.1661, 0.6723, 0.5906], ["N", 0.3339, 0.0038, 0.5907], ["N", 0.1644, 0.1706, 0.5913], ["N", 0.328, 0.5018, 0.5907], ["N", 0.4996, 0.8347, 0.5916], ["N", 0.501, 0.3381, 0.5912], ["N", 0.6644, 0.6729, 0.5923], ["N", 0.8304, 0.0004, 0.5917], ["N", 0.6658, 0.1687, 0.5921], ["N", 0.8349, 0.5052, 0.5919], ["N", 0.9992, 0.8389, 0.5908], ["N", 0.9996, 0.3374, 0.5913], ["Ga", 0.1665, 0.6672, 0.5489], ["Ga", 0.3337, 0.0001, 0.549], ["Ga", 0.1658, 0.1671, 0.5492], ["Ga", 0.3322, 0.4998, 0.549], ["Ga", 0.5008, 0.8336, 0.5496], ["Ga", 0.5006, 0.3341, 0.5492], ["Ga", 0.6668, 0.6684, 0.5499], ["Ga", 0.8325, 0.9993, 0.5497], ["Ga", 0.6664, 0.1668, 0.5497], ["Ga", 0.8337, 0.5008, 0.5497], ["Ga", 0.9998, 0.8342, 0.5492], ["Ga", 0.0003, 0.3339, 0.5494], ["N", 0.0, 0.5, 0.5356], ["N", 0.1667, 0.8333, 0.5356], ["N", 0.0, 0.0, 0.5356], ["N", 0.1667, 0.3333, 0.5356], ["N", 0.3333, 0.6667, 0.5356], ["N", 0.3333, 0.1667, 0.5356], ["N", 0.5, 0.5, 0.5356], ["N", 0.6667, 0.8333, 0.5356], ["N", 0.5, 0.0, 0.5356], ["N", 0.6667, 0.3333, 0.5356], ["N", 0.8333, 0.6667, 0.5356], ["N", 0.8333, 0.1667, 0.5356], ["Ga", 0.0, 0.5, 0.4934], ["Ga", 0.1667, 0.8333, 0.4934], ["Ga", 0.0, 0.0, 0.4934], ["Ga", 0.1667, 0.3333, 0.4934], ["Ga", 0.3333, 0.6667, 0.4934], ["Ga", 0.3333, 0.1667, 0.4934], ["Ga", 0.5, 0.5, 0.4934], ["Ga", 0.6667, 0.8333, 0.4934], ["Ga", 0.5, 0.0, 0.4934], ["Ga", 0.6667, 0.3333, 0.4934], ["Ga", 0.8333, 0.6667, 0.4934], ["Ga", 0.8333, 0.1667, 0.4934], ["N", 0.1667, 0.6667, 0.4796], ["N", 0.3333, 1.0, 0.4796], ["N", 0.1667, 0.1667, 0.4796], ["N", 0.3333, 0.5, 0.4796], ["N", 0.5, 0.8333, 0.4796], ["N", 0.5, 0.3333, 0.4796], ["N", 0.6667, 0.6667, 0.4796], ["N", 0.8333, 1.0, 0.4796], ["N", 0.6667, 0.1667, 0.4796], ["N", 0.8333, 0.5, 0.4796], ["N", 0.0, 0.8333, 0.4796], ["N", 1.0, 0.3333, 0.4796], ["Ga", 0.1667, 0.6667, 0.4373], ["Ga", 0.3333, 1.0, 0.4373], ["Ga", 0.1667, 0.1667, 0.4373], ["Ga", 0.3333, 0.5, 0.4373], ["Ga", 0.5, 0.8333, 0.4373], ["Ga", 0.5, 0.3333, 0.4373], ["Ga", 0.6667, 0.6667, 0.4373], ["Ga", 0.8333, 1.0, 0.4373], ["Ga", 0.6667, 0.1667, 0.4373], ["Ga", 0.8333, 0.5, 0.4373], ["Ga", 0.0, 0.8333, 0.4373], ["Ga", 1.0, 0.3333, 0.4373], ["N", 0.0, 0.5, 0.4235], ["N", 0.1667, 0.8333, 0.4235], ["N", 0.0, 0.0, 0.4235], ["N", 0.1667, 0.3333, 0.4235], ["N", 0.3333, 0.6667, 0.4235], ["N", 0.3333, 0.1667, 0.4235], ["N", 0.5, 0.5, 0.4235], ["N", 0.6667, 0.8333, 0.4235], ["N", 0.5, 0.0, 0.4235], ["N", 0.6667, 0.3333, 0.4235], ["N", 0.8333, 0.6667, 0.4235], ["N", 0.8333, 0.1667, 0.4235], ["Ga", 0.0, 0.5, 0.3813], ["Ga", 0.1667, 0.8333, 0.3813], ["Ga", 0.0, 0.0, 0.3813], ["Ga", 0.1667, 0.3333, 0.3813], ["Ga", 0.3333, 0.6667, 0.3813], ["Ga", 0.3333, 0.1667, 0.3813], ["Ga", 0.5, 0.5, 0.3813], ["Ga", 0.6667, 0.8333, 0.3813], ["Ga", 0.5, 0.0, 0.3813], ["Ga", 0.6667, 0.3333, 0.3813], ["Ga", 0.8333, 0.6667, 0.3813], ["Ga", 0.8333, 0.1667, 0.3813], ["N", 0.1667, 0.6667, 0.3675], ["N", 0.3333, 1.0, 0.3675], ["N", 0.1667, 0.1667, 0.3675], ["N", 0.3333, 0.5, 0.3675], ["N", 0.5, 0.8333, 0.3675], ["N", 0.5, 0.3333, 0.3675], ["N", 0.6667, 0.6667, 0.3675], ["N", 0.8333, 1.0, 0.3675], ["N", 0.6667, 0.1667, 0.3675], ["N", 0.8333, 0.5, 0.3675], ["N", 0.0, 0.8333, 0.3675], ["N", 1.0, 0.3333, 0.3675], ["H", 0.3333, 1.0, 0.3455], ["H", 0.1667, 0.1667, 0.3455], ["H", 0.3333, 0.5, 0.3455], ["H", 0.5, 0.8333, 0.3455], ["H", 0.6667, 0.6667, 0.3455], ["H", 0.6667, 0.1667, 0.3455], ["H", 0.8333, 0.5, 0.3455], ["H", 0.0, 0.8333, 0.3455], ["H", 1.0, 0.3333, 0.3455], ["Ga", 0.0002, 0.4978, 0.0013], ["Ga", 0.1678, 0.8309, 0.0005], ["Ga", 0.9997, 0.9966, 0.0001], ["Ga", 0.1711, 0.3313, 0.0013], ["Ga", 0.3349, 0.6664, 0.0014], ["Ga", 0.3323, 0.1618, 0.0001], ["Ga", 0.5029, 0.4989, 0.9985], ["Ga", 0.6681, 0.8344, 0.0004], ["Ga", 0.4994, 0.9967, 0.0012], ["Ga", 0.6648, 0.3291, 0.0023], ["Ga", 0.8347, 0.6633, 0.0019], ["Ga", 0.8355, 0.163, 0.0008], ["N", 0.1668, 0.663, 0.0141], ["N", 0.3335, 0.9963, 0.0147], ["N", 0.1665, 0.164, 0.0142], ["N", 0.3367, 0.4989, 0.0135], ["N", 0.5013, 0.8322, 0.0146], ["N", 0.4995, 0.3329, 0.0139], ["N", 0.6673, 0.6659, 0.013], ["N", 0.8341, 0.9975, 0.0147], ["N", 0.6683, 0.1637, 0.014], ["N", 0.8326, 0.4957, 0.0148], ["N", 1.0, 0.8304, 0.0147], ["N", 0.0033, 0.3318, 0.0139], ["Ga", 0.1668, 0.6666, 0.0562], ["Ga", 0.3332, 0.9996, 0.0563], ["Ga", 0.1666, 0.166, 0.0561], ["Ga", 0.3342, 0.4998, 0.056], ["Ga", 0.5005, 0.8335, 0.0565], ["Ga", 0.4994, 0.3336, 0.056], ["Ga", 0.6664, 0.6665, 0.0558], ["Ga", 0.8337, 0.9995, 0.0563], ["Ga", 0.667, 0.166, 0.0563], ["Ga", 0.8334, 0.4996, 0.0567], ["Ga", 0.0003, 0.8334, 0.0563], ["Ga", 0.0006, 0.333, 0.0562], ["N", 0.0, 0.5, 0.0699], ["N", 0.1667, 0.8333, 0.0699], ["N", 0.0, 0.0, 0.0699], ["N", 0.1667, 0.3333, 0.0699], ["N", 0.3333, 0.6667, 0.0699], ["N", 0.3333, 0.1667, 0.0699], ["N", 0.5, 0.5, 0.0699], ["N", 0.6667, 0.8333, 0.0699], ["N", 0.5, 0.0, 0.0699], ["N", 0.6667, 0.3333, 0.0699], ["N", 0.8333, 0.6667, 0.0699], ["N", 0.8333, 0.1667, 0.0699], ["Ga", 0.0, 0.5, 0.1121], ["Ga", 0.1667, 0.8333, 0.1121], ["Ga", 0.0, 0.0, 0.1121], ["Ga", 0.1667, 0.3333, 0.1121], ["Ga", 0.3333, 0.6667, 0.1121], ["Ga", 0.3333, 0.1667, 0.1121], ["Ga", 0.5, 0.5, 0.1121], ["Ga", 0.6667, 0.8333, 0.1121], ["Ga", 0.5, 0.0, 0.1121], ["Ga", 0.6667, 0.3333, 0.1121], ["Ga", 0.8333, 0.6667, 0.1121], ["Ga", 0.8333, 0.1667, 0.1121], ["N", 0.1667, 0.6667, 0.1259], ["N", 0.3333, 1.0, 0.1259], ["N", 0.1667, 0.1667, 0.1259], ["N", 0.3333, 0.5, 0.1259], ["N", 0.5, 0.8333, 0.1259], ["N", 0.5, 0.3333, 0.1259], ["N", 0.6667, 0.6667, 0.1259], ["N", 0.8333, 1.0, 0.1259], ["N", 0.6667, 0.1667, 0.1259], ["N", 0.8333, 0.5, 0.1259], ["N", 0.0, 0.8333, 0.1259], ["N", 1.0, 0.3333, 0.1259], ["Ga", 0.1667, 0.6667, 0.1681], ["Ga", 0.3333, 1.0, 0.1681], ["Ga", 0.1667, 0.1667, 0.1681], ["Ga", 0.3333, 0.5, 0.1681], ["Ga", 0.5, 0.8333, 0.1681], ["Ga", 0.5, 0.3333, 0.1681], ["Ga", 0.6667, 0.6667, 0.1681], ["Ga", 0.8333, 1.0, 0.1681], ["Ga", 0.6667, 0.1667, 0.1681], ["Ga", 0.8333, 0.5, 0.1681], ["Ga", 0.0, 0.8333, 0.1681], ["Ga", 1.0, 0.3333, 0.1681], ["N", 0.0, 0.5, 0.182], ["N", 0.1667, 0.8333, 0.182], ["N", 0.0, 0.0, 0.182], ["N", 0.1667, 0.3333, 0.182], ["N", 0.3333, 0.6667, 0.182], ["N", 0.3333, 0.1667, 0.182], ["N", 0.5, 0.5, 0.182], ["N", 0.6667, 0.8333, 0.182], ["N", 0.5, 0.0, 0.182], ["N", 0.6667, 0.3333, 0.182], ["N", 0.8333, 0.6667, 0.182], ["N", 0.8333, 0.1667, 0.182], ["Ga", 0.0, 0.5, 0.2242], ["Ga", 0.1667, 0.8333, 0.2242], ["Ga", 0.0, 0.0, 0.2242], ["Ga", 0.1667, 0.3333, 0.2242], ["Ga", 0.3333, 0.6667, 0.2242], ["Ga", 0.3333, 0.1667, 0.2242], ["Ga", 0.5, 0.5, 0.2242], ["Ga", 0.6667, 0.8333, 0.2242], ["Ga", 0.5, 0.0, 0.2242], ["Ga", 0.6667, 0.3333, 0.2242], ["Ga", 0.8333, 0.6667, 0.2242], ["Ga", 0.8333, 0.1667, 0.2242], ["N", 0.1667, 0.6667, 0.238], ["N", 0.3333, 1.0, 0.238], ["N", 0.1667, 0.1667, 0.238], ["N", 0.3333, 0.5, 0.238], ["N", 0.5, 0.8333, 0.238], ["N", 0.5, 0.3333, 0.238], ["N", 0.6667, 0.6667, 0.238], ["N", 0.8333, 1.0, 0.238], ["N", 0.6667, 0.1667, 0.238], ["N", 0.8333, 0.5, 0.238], ["N", 0.0, 0.8333, 0.238], ["N", 1.0, 0.3333, 0.238], ["H", 0.3333, 1.0, 0.26], ["H", 0.1667, 0.1667, 0.26], ["H", 0.3333, 0.5, 0.26], ["H", 0.5, 0.8333, 0.26], ["H", 0.6667, 0.6667, 0.26], ["H", 0.6667, 0.1667, 0.26], ["H", 0.8333, 0.5, 0.26], ["H", 0.0, 0.8333, 0.26], ["H", 1.0, 0.3333, 0.26], ["O", 0.1597, 0.8404, 0.6438], ["O", 0.4887, 0.1716, 0.6862], ["N", 0.3407, 0.8138, 0.9054], ["O", 0.1189, 0.9782, 0.91], ["O", 0.8952, 0.9435, 0.7579], ["Hf", 0.7675, 0.8579, 0.8383], ["Hf", 0.0863, 0.9798, 0.8667], ["Ga", 0.3851, 0.9796, 0.8912], ["O", 0.0373, 0.7145, 0.6901], ["O", 0.8586, 0.1776, 0.6438], ["O", 0.8335, 0.5007, 0.8523], ["O", 0.5035, 0.5165, 0.9579], ["Ga", 0.3449, 0.5237, 0.9404], ["Hf", 0.0023, 0.8211, 0.9397], ["N", 0.3705, 0.5771, 0.7452], ["O", 0.1892, 0.3417, 0.9591], ["O", 0.1578, 0.9089, 0.7803], ["Ga", 0.8283, 0.7951, 0.7311], ["O", 0.3092, 0.0463, 0.8669], ["O", 0.3213, 0.6616, 0.6442], ["O", 0.7702, 0.1806, 0.6925], ["O", 0.1194, 0.6321, 0.7403], ["Hf", 0.4975, 0.3435, 0.6623], ["O", 0.4989, 0.9985, 0.9607], ["O", 0.1701, 0.0261, 0.6864], ["O", 0.4898, 0.3933, 0.7565], ["O", 0.3296, 0.1688, 0.6433], ["O", 0.8346, 0.6401, 0.9614], ["O", 0.8456, 0.3291, 0.9136], ["O", 0.9164, 0.8552, 0.8123], ["Ga", 0.0411, 0.9757, 0.7825], ["Hf", 0.8851, 0.6544, 0.8204], ["Ga", 0.1134, 0.538, 0.8218], ["O", 0.587, 0.819, 0.7669], ["Ga", 0.8704, 0.3026, 0.7631], ["O", 0.8433, 0.7069, 0.6436], ["O", 0.8607, 0.8848, 0.6955], ["Ga", 0.5134, 0.7477, 0.7267], ["Hf", 0.4415, 0.6428, 0.7908], ["O", 0.8027, 0.411, 0.7429], ["Hf", 0.9846, 0.8419, 0.6688], ["O", 0.4946, 0.6624, 0.9163], ["Ga", 0.3206, 0.5038, 0.6662], ["O", 0.8088, 0.7964, 0.9197], ["Hf", 0.3388, 0.2609, 0.8168], ["O", 0.7478, 0.1051, 0.7532], ["Ga", 0.1344, 0.3172, 0.7868], ["O", 0.4953, 0.334, 0.8506], ["O", 0.3168, 0.2824, 0.9057], ["Hf", 0.629, 0.3455, 0.7707], ["Ga", 0.158, 0.6725, 0.6677], ["O", 0.751, 0.6815, 0.8533], ["Hf", 0.4766, 0.4832, 0.722], ["O", 0.7122, 0.5051, 0.8016], ["Ga", 0.9518, 0.5923, 0.7217], ["Hf", 0.1568, 0.6406, 0.8971], ["O", 0.5968, 0.9218, 0.7072], ["Hf", 0.8023, 0.025, 0.6773], ["O", 0.3266, 0.4307, 0.8034], ["O", 0.1422, 0.8073, 0.9618], ["N", 0.5235, 0.1599, 0.9055], ["O", 0.1668, 0.3379, 0.6466], ["Ga", 0.8405, 0.2088, 0.8243], ["O", 0.6683, 0.859, 0.9604], ["O", 0.0176, 0.7758, 0.8599], ["O", 0.8153, 0.0356, 0.8115], ["Hf", 0.3292, 0.9994, 0.6705], ["Ga", 0.6387, 0.633, 0.9288], ["O", 0.3945, 0.8907, 0.7535], ["Ga", 0.4909, 0.1568, 0.946], ["O", 0.1856, 0.1522, 0.8429], ["O", 0.037, 0.6316, 0.8029], ["O", 0.6571, 0.878, 0.6482], ["N", 0.0547, 0.3528, 0.7557], ["O", 0.4664, 0.4904, 0.6429], ["Ga", 0.8411, 0.6302, 0.8804], ["N", 0.998, 0.9872, 0.9596], ["O", 0.9069, 0.6992, 0.7439], ["Hf", 0.4977, 0.8414, 0.9347], ["O", 0.357, 0.6771, 0.9617], ["Ga", 0.1511, 0.1755, 0.6706], ["O", 0.8929, 0.4448, 0.6941], ["O", 0.0014, 0.0181, 0.6456], ["O", 0.9749, 0.6408, 0.9111], ["O", 0.0342, 0.5129, 0.6443], ["O", 0.6743, 0.0012, 0.9122], ["Hf", 0.0032, 0.3256, 0.9365], ["Ga", 0.4219, 0.237, 0.8838], ["Hf", 0.1874, 0.1619, 0.9359], ["O", 0.662, 0.3504, 0.6448], ["O", 0.4687, 0.9718, 0.6444], ["O", 0.6552, 0.3171, 0.9614], ["O", 0.1542, 0.5857, 0.8588], ["Ga", 0.4742, 0.8169, 0.6666], ["O", 0.9702, 0.4666, 0.9615], ["Ga", 0.7583, 0.9723, 0.7742], ["O", 0.0044, 0.1674, 0.916], ["Hf", 0.9736, 0.3421, 0.6724], ["O", 0.5715, 0.1903, 0.739], ["O", 0.2793, 0.6655, 0.7998], ["Hf", 0.6883, 0.3001, 0.7037], ["Hf", 0.2121, 0.7731, 0.7713], ["O", 0.6978, 0.5197, 0.9092], ["O", 0.6133, 0.4398, 0.6986], ["O", 0.1647, 0.5, 0.6914], ["Hf", 0.6704, 0.3269, 0.8333], ["O", 0.333, 0.3532, 0.6902], ["N", 0.7722, 0.2946, 0.7977], ["Hf", 0.8099, 0.468, 0.9379], ["O", 0.0041, 0.1831, 0.6895], ["O", 0.4601, 0.6558, 0.6884], ["Ga", 0.5626, 0.0197, 0.7389], ["O", 0.1806, 0.4965, 0.9182], ["Hf", 0.8383, 0.9892, 0.9333], ["Ga", 0.6997, 0.1679, 0.8936], ["O", 0.8631, 0.1608, 0.9614], ["O", 0.641, 0.6768, 0.729], ["O", 0.0406, 0.3434, 0.8193], ["N", 0.7187, 0.1923, 0.8546], ["O", 0.3201, 0.8222, 0.6866], ["O", 0.1642, 0.1662, 0.7868], ["N", 0.3347, 0.1559, 0.9601], ["Ga", 0.1831, 0.5038, 0.7328], ["O", 0.9, 0.9707, 0.8693], ["O", 0.492, 0.2259, 0.8023], ["O", 0.5729, 0.7425, 0.8224]]}, "structure_after_r2scan": {"lattice_angstrom": [[9.567, 5.524, 0.0], [-9.567, 5.524, 0.0], [0.0, 0.0, 46.34]], "sites_fractional": [["Ga", 0.0028, 0.5042, 0.6051], ["Ga", 0.1651, 0.8367, 0.6039], ["Ga", 0.9978, 0.0021, 0.6056], ["Ga", 0.1647, 0.3345, 0.6058], ["Ga", 0.3306, 0.6676, 0.604], ["Ga", 0.3313, 0.1677, 0.6033], ["Ga", 0.4966, 0.503, 0.6037], ["Ga", 0.6653, 0.8378, 0.6077], ["Ga", 0.4983, 0.9988, 0.6055], ["Ga", 0.6695, 0.3363, 0.6052], ["Ga", 0.8321, 0.6696, 0.6053], ["Ga", 0.8346, 0.1677, 0.6045], ["N", 0.1666, 0.6708, 0.5909], ["N", 0.3338, 0.0024, 0.5909], ["N", 0.1643, 0.1687, 0.5915], ["N", 0.3286, 0.5001, 0.5908], ["N", 0.4996, 0.8331, 0.5915], ["N", 0.5005, 0.3359, 0.5912], ["N", 0.6643, 0.671, 0.5923], ["N", 0.8308, 0.9988, 0.5917], ["N", 0.666, 0.1669, 0.5922], ["N", 0.8355, 0.5036, 0.5918], ["N", 0.9994, 0.8375, 0.5908], ["N", 0.0004, 0.3362, 0.5913], ["Ga", 0.1666, 0.6671, 0.5492], ["Ga", 0.3336, 0.0001, 0.5492], ["Ga", 0.1658, 0.1669, 0.5495], ["Ga", 0.3322, 0.4996, 0.5492], ["Ga", 0.5007, 0.8334, 0.5497], ["Ga", 0.5004, 0.3337, 0.5493], ["Ga", 0.6667, 0.6682, 0.55], ["Ga", 0.8327, 0.9991, 0.5497], ["Ga", 0.6664, 0.1666, 0.5498], ["Ga", 0.8339, 0.5008, 0.5497], ["Ga", 0.9999, 0.8341, 0.5493], ["Ga", 0.0005, 0.3339, 0.5495], ["N", 0.0, 0.5, 0.5356], ["N", 0.1667, 0.8333, 0.5356], ["N", 0.0, 0.0, 0.5356], ["N", 0.1667, 0.3333, 0.5356], ["N", 0.3333, 0.6667, 0.5356], ["N", 0.3333, 0.1667, 0.5356], ["N", 0.5, 0.5, 0.5356], ["N", 0.6667, 0.8333, 0.5356], ["N", 0.5, 0.0, 0.5356], ["N", 0.6667, 0.3333, 0.5356], ["N", 0.8333, 0.6667, 0.5356], ["N", 0.8333, 0.1667, 0.5356], ["Ga", 0.0, 0.5, 0.4934], ["Ga", 0.1667, 0.8333, 0.4934], ["Ga", 0.0, 0.0, 0.4934], ["Ga", 0.1667, 0.3333, 0.4934], ["Ga", 0.3333, 0.6667, 0.4934], ["Ga", 0.3333, 0.1667, 0.4934], ["Ga", 0.5, 0.5, 0.4934], ["Ga", 0.6667, 0.8333, 0.4934], ["Ga", 0.5, 0.0, 0.4934], ["Ga", 0.6667, 0.3333, 0.4934], ["Ga", 0.8333, 0.6667, 0.4934], ["Ga", 0.8333, 0.1667, 0.4934], ["N", 0.1667, 0.6667, 0.4796], ["N", 0.3333, 1.0, 0.4796], ["N", 0.1667, 0.1667, 0.4796], ["N", 0.3333, 0.5, 0.4796], ["N", 0.5, 0.8333, 0.4796], ["N", 0.5, 0.3333, 0.4796], ["N", 0.6667, 0.6667, 0.4796], ["N", 0.8333, 1.0, 0.4796], ["N", 0.6667, 0.1667, 0.4796], ["N", 0.8333, 0.5, 0.4796], ["N", 0.0, 0.8333, 0.4796], ["N", 1.0, 0.3333, 0.4796], ["Ga", 0.1667, 0.6667, 0.4373], ["Ga", 0.3333, 1.0, 0.4373], ["Ga", 0.1667, 0.1667, 0.4373], ["Ga", 0.3333, 0.5, 0.4373], ["Ga", 0.5, 0.8333, 0.4373], ["Ga", 0.5, 0.3333, 0.4373], ["Ga", 0.6667, 0.6667, 0.4373], ["Ga", 0.8333, 1.0, 0.4373], ["Ga", 0.6667, 0.1667, 0.4373], ["Ga", 0.8333, 0.5, 0.4373], ["Ga", 0.0, 0.8333, 0.4373], ["Ga", 1.0, 0.3333, 0.4373], ["N", 0.0, 0.5, 0.4235], ["N", 0.1667, 0.8333, 0.4235], ["N", 0.0, 0.0, 0.4235], ["N", 0.1667, 0.3333, 0.4235], ["N", 0.3333, 0.6667, 0.4235], ["N", 0.3333, 0.1667, 0.4235], ["N", 0.5, 0.5, 0.4235], ["N", 0.6667, 0.8333, 0.4235], ["N", 0.5, 0.0, 0.4235], ["N", 0.6667, 0.3333, 0.4235], ["N", 0.8333, 0.6667, 0.4235], ["N", 0.8333, 0.1667, 0.4235], ["Ga", 0.0, 0.5, 0.3813], ["Ga", 0.1667, 0.8333, 0.3813], ["Ga", 0.0, 0.0, 0.3813], ["Ga", 0.1667, 0.3333, 0.3813], ["Ga", 0.3333, 0.6667, 0.3813], ["Ga", 0.3333, 0.1667, 0.3813], ["Ga", 0.5, 0.5, 0.3813], ["Ga", 0.6667, 0.8333, 0.3813], ["Ga", 0.5, 0.0, 0.3813], ["Ga", 0.6667, 0.3333, 0.3813], ["Ga", 0.8333, 0.6667, 0.3813], ["Ga", 0.8333, 0.1667, 0.3813], ["N", 0.1667, 0.6667, 0.3675], ["N", 0.3333, 1.0, 0.3675], ["N", 0.1667, 0.1667, 0.3675], ["N", 0.3333, 0.5, 0.3675], ["N", 0.5, 0.8333, 0.3675], ["N", 0.5, 0.3333, 0.3675], ["N", 0.6667, 0.6667, 0.3675], ["N", 0.8333, 1.0, 0.3675], ["N", 0.6667, 0.1667, 0.3675], ["N", 0.8333, 0.5, 0.3675], ["N", 0.0, 0.8333, 0.3675], ["N", 1.0, 0.3333, 0.3675], ["H", 0.3333, 1.0, 0.3455], ["H", 0.1667, 0.1667, 0.3455], ["H", 0.3333, 0.5, 0.3455], ["H", 0.5, 0.8333, 0.3455], ["H", 0.6667, 0.6667, 0.3455], ["H", 0.6667, 0.1667, 0.3455], ["H", 0.8333, 0.5, 0.3455], ["H", 0.0, 0.8333, 0.3455], ["H", 1.0, 0.3333, 0.3455], ["Ga", 0.9999, 0.4976, 0.0009], ["Ga", 0.168, 0.831, 0.0004], ["Ga", 0.9996, 0.9965, 0.9997], ["Ga", 0.1711, 0.3318, 0.001], ["Ga", 0.3352, 0.6666, 0.0012], ["Ga", 0.3324, 0.1623, 0.9998], ["Ga", 0.5029, 0.4993, 0.9983], ["Ga", 0.6682, 0.835, 0.0001], ["Ga", 0.4993, 0.9968, 0.0009], ["Ga", 0.6648, 0.3294, 0.0019], ["Ga", 0.8349, 0.6633, 0.0016], ["Ga", 0.8357, 0.163, 0.0005], ["N", 0.1668, 0.6628, 0.014], ["N", 0.3338, 0.9966, 0.0146], ["N", 0.1666, 0.1645, 0.014], ["N", 0.3369, 0.4992, 0.0135], ["N", 0.5015, 0.8326, 0.0145], ["N", 0.5, 0.3335, 0.0139], ["N", 0.6677, 0.6664, 0.0129], ["N", 0.8342, 0.9977, 0.0146], ["N", 0.6685, 0.1639, 0.0138], ["N", 0.8326, 0.4956, 0.0146], ["N", 0.0002, 0.8303, 0.0146], ["N", 0.0034, 0.3319, 0.0138], ["Ga", 0.1667, 0.6665, 0.0561], ["Ga", 0.3332, 0.9996, 0.0562], ["Ga", 0.1665, 0.1661, 0.0559], ["Ga", 0.3342, 0.4998, 0.0559], ["Ga", 0.5005, 0.8337, 0.0563], ["Ga", 0.4994, 0.3337, 0.0559], ["Ga", 0.6664, 0.6666, 0.0556], ["Ga", 0.8337, 0.9996, 0.0561], ["Ga", 0.667, 0.166, 0.0561], ["Ga", 0.8333, 0.4996, 0.0565], ["Ga", 0.0002, 0.8335, 0.0562], ["Ga", 0.0006, 0.3331, 0.056], ["N", 0.0, 0.5, 0.0699], ["N", 0.1667, 0.8333, 0.0699], ["N", 0.0, 0.0, 0.0699], ["N", 0.1667, 0.3333, 0.0699], ["N", 0.3333, 0.6667, 0.0699], ["N", 0.3333, 0.1667, 0.0699], ["N", 0.5, 0.5, 0.0699], ["N", 0.6667, 0.8333, 0.0699], ["N", 0.5, 0.0, 0.0699], ["N", 0.6667, 0.3333, 0.0699], ["N", 0.8333, 0.6667, 0.0699], ["N", 0.8333, 0.1667, 0.0699], ["Ga", 0.0, 0.5, 0.1121], ["Ga", 0.1667, 0.8333, 0.1121], ["Ga", 0.0, 0.0, 0.1121], ["Ga", 0.1667, 0.3333, 0.1121], ["Ga", 0.3333, 0.6667, 0.1121], ["Ga", 0.3333, 0.1667, 0.1121], ["Ga", 0.5, 0.5, 0.1121], ["Ga", 0.6667, 0.8333, 0.1121], ["Ga", 0.5, 0.0, 0.1121], ["Ga", 0.6667, 0.3333, 0.1121], ["Ga", 0.8333, 0.6667, 0.1121], ["Ga", 0.8333, 0.1667, 0.1121], ["N", 0.1667, 0.6667, 0.1259], ["N", 0.3333, 1.0, 0.1259], ["N", 0.1667, 0.1667, 0.1259], ["N", 0.3333, 0.5, 0.1259], ["N", 0.5, 0.8333, 0.1259], ["N", 0.5, 0.3333, 0.1259], ["N", 0.6667, 0.6667, 0.1259], ["N", 0.8333, 1.0, 0.1259], ["N", 0.6667, 0.1667, 0.1259], ["N", 0.8333, 0.5, 0.1259], ["N", 0.0, 0.8333, 0.1259], ["N", 1.0, 0.3333, 0.1259], ["Ga", 0.1667, 0.6667, 0.1681], ["Ga", 0.3333, 1.0, 0.1681], ["Ga", 0.1667, 0.1667, 0.1681], ["Ga", 0.3333, 0.5, 0.1681], ["Ga", 0.5, 0.8333, 0.1681], ["Ga", 0.5, 0.3333, 0.1681], ["Ga", 0.6667, 0.6667, 0.1681], ["Ga", 0.8333, 1.0, 0.1681], ["Ga", 0.6667, 0.1667, 0.1681], ["Ga", 0.8333, 0.5, 0.1681], ["Ga", 0.0, 0.8333, 0.1681], ["Ga", 1.0, 0.3333, 0.1681], ["N", 0.0, 0.5, 0.182], ["N", 0.1667, 0.8333, 0.182], ["N", 0.0, 0.0, 0.182], ["N", 0.1667, 0.3333, 0.182], ["N", 0.3333, 0.6667, 0.182], ["N", 0.3333, 0.1667, 0.182], ["N", 0.5, 0.5, 0.182], ["N", 0.6667, 0.8333, 0.182], ["N", 0.5, 0.0, 0.182], ["N", 0.6667, 0.3333, 0.182], ["N", 0.8333, 0.6667, 0.182], ["N", 0.8333, 0.1667, 0.182], ["Ga", 0.0, 0.5, 0.2242], ["Ga", 0.1667, 0.8333, 0.2242], ["Ga", 0.0, 0.0, 0.2242], ["Ga", 0.1667, 0.3333, 0.2242], ["Ga", 0.3333, 0.6667, 0.2242], ["Ga", 0.3333, 0.1667, 0.2242], ["Ga", 0.5, 0.5, 0.2242], ["Ga", 0.6667, 0.8333, 0.2242], ["Ga", 0.5, 0.0, 0.2242], ["Ga", 0.6667, 0.3333, 0.2242], ["Ga", 0.8333, 0.6667, 0.2242], ["Ga", 0.8333, 0.1667, 0.2242], ["N", 0.1667, 0.6667, 0.238], ["N", 0.3333, 1.0, 0.238], ["N", 0.1667, 0.1667, 0.238], ["N", 0.3333, 0.5, 0.238], ["N", 0.5, 0.8333, 0.238], ["N", 0.5, 0.3333, 0.238], ["N", 0.6667, 0.6667, 0.238], ["N", 0.8333, 1.0, 0.238], ["N", 0.6667, 0.1667, 0.238], ["N", 0.8333, 0.5, 0.238], ["N", 0.0, 0.8333, 0.238], ["N", 1.0, 0.3333, 0.238], ["H", 0.3333, 1.0, 0.26], ["H", 0.1667, 0.1667, 0.26], ["H", 0.3333, 0.5, 0.26], ["H", 0.5, 0.8333, 0.26], ["H", 0.6667, 0.6667, 0.26], ["H", 0.6667, 0.1667, 0.26], ["H", 0.8333, 0.5, 0.26], ["H", 0.0, 0.8333, 0.26], ["H", 1.0, 0.3333, 0.26], ["O", 0.1596, 0.8397, 0.6438], ["O", 0.4906, 0.1645, 0.6857], ["N", 0.34, 0.8119, 0.9052], ["O", 0.1175, 0.9769, 0.91], ["O", 0.8952, 0.9394, 0.7575], ["Hf", 0.7642, 0.8569, 0.8383], ["Hf", 0.0849, 0.9792, 0.8666], ["Ga", 0.3847, 0.9781, 0.891], ["O", 0.0348, 0.705, 0.6898], ["O", 0.8628, 0.1744, 0.6433], ["O", 0.828, 0.4978, 0.8516], ["O", 0.5027, 0.516, 0.9578], ["Ga", 0.3442, 0.524, 0.9402], ["Hf", 0.0028, 0.8199, 0.9394], ["N", 0.371, 0.5722, 0.7451], ["O", 0.1884, 0.3418, 0.9591], ["O", 0.1586, 0.9103, 0.7826], ["Ga", 0.8289, 0.7882, 0.7316], ["O", 0.3074, 0.044, 0.867], ["O", 0.3244, 0.657, 0.6443], ["O", 0.7711, 0.1724, 0.6917], ["O", 0.1185, 0.6276, 0.74], ["Hf", 0.4989, 0.3376, 0.663], ["O", 0.4974, 0.9981, 0.9604], ["O", 0.1699, 0.0193, 0.6867], ["O", 0.4763, 0.3751, 0.7576], ["O", 0.3279, 0.1652, 0.6437], ["O", 0.8355, 0.6389, 0.9614], ["O", 0.8456, 0.3289, 0.9133], ["O", 0.9063, 0.848, 0.8114], ["Ga", 0.0392, 0.9736, 0.7829], ["Hf", 0.8749, 0.6478, 0.8193], ["Ga", 0.1082, 0.5351, 0.8213], ["O", 0.5857, 0.8193, 0.7655], ["Ga", 0.8679, 0.298, 0.7632], ["O", 0.8441, 0.7023, 0.6434], ["O", 0.8574, 0.8748, 0.6957], ["Ga", 0.517, 0.7384, 0.726], ["Hf", 0.4371, 0.6425, 0.7905], ["O", 0.7974, 0.4045, 0.7431], ["Hf", 0.9842, 0.8349, 0.669], ["O", 0.4944, 0.6622, 0.9161], ["Ga", 0.324, 0.4993, 0.6662], ["O", 0.8073, 0.7944, 0.9198], ["Hf", 0.337, 0.258, 0.8153], ["O", 0.7481, 0.1012, 0.753], ["Ga", 0.1327, 0.3164, 0.787], ["O", 0.4913, 0.332, 0.8498], ["O", 0.3117, 0.2774, 0.9048], ["Hf", 0.6204, 0.3304, 0.7705], ["Ga", 0.158, 0.6615, 0.6691], ["O", 0.746, 0.679, 0.8528], ["Hf", 0.4741, 0.4712, 0.7232], ["O", 0.7052, 0.4972, 0.8006], ["Ga", 0.9493, 0.5843, 0.7219], ["Hf", 0.1556, 0.6394, 0.8963], ["O", 0.5947, 0.9137, 0.707], ["Hf", 0.8058, 0.0189, 0.6769], ["O", 0.3247, 0.4304, 0.8032], ["O", 0.1436, 0.8098, 0.9618], ["N", 0.5222, 0.1596, 0.9052], ["O", 0.1685, 0.3345, 0.6468], ["Ga", 0.8378, 0.2055, 0.8243], ["O", 0.668, 0.8595, 0.9603], ["O", 0.0135, 0.7754, 0.86], ["O", 0.8158, 0.0343, 0.8112], ["Hf", 0.3281, 0.9912, 0.671], ["Ga", 0.6372, 0.631, 0.9283], ["O", 0.3868, 0.8836, 0.7543], ["Ga", 0.4902, 0.1574, 0.9457], ["O", 0.1844, 0.147, 0.8414], ["O", 0.0286, 0.6258, 0.8026], ["O", 0.6583, 0.8749, 0.6479], ["N", 0.053, 0.3509, 0.7558], ["O", 0.4668, 0.483, 0.643], ["Ga", 0.8397, 0.6302, 0.8797], ["N", 0.9972, 0.9862, 0.9593], ["O", 0.9171, 0.701, 0.7443], ["Hf", 0.4965, 0.8413, 0.9346], ["O", 0.3569, 0.6768, 0.9616], ["Ga", 0.1556, 0.1713, 0.6711], ["O", 0.8924, 0.4353, 0.6947], ["O", 0.9987, 0.0115, 0.6459], ["O", 0.975, 0.6399, 0.9108], ["O", 0.0343, 0.5068, 0.6444], ["O", 0.6727, 0.0005, 0.9122], ["Hf", 0.0026, 0.325, 0.9361], ["Ga", 0.4192, 0.2347, 0.8829], ["Hf", 0.1864, 0.1612, 0.9357], ["O", 0.6614, 0.3476, 0.6444], ["O", 0.4663, 0.9657, 0.6442], ["O", 0.6549, 0.318, 0.9611], ["O", 0.1518, 0.5856, 0.8582], ["Ga", 0.4761, 0.8126, 0.667], ["O", 0.9695, 0.4658, 0.9613], ["Ga", 0.7593, 0.9687, 0.7739], ["O", 0.004, 0.1668, 0.916], ["Hf", 0.9751, 0.335, 0.6725], ["O", 0.5679, 0.1773, 0.7391], ["O", 0.2734, 0.6618, 0.7992], ["Hf", 0.6876, 0.2886, 0.7041], ["Hf", 0.2035, 0.7692, 0.7715], ["O", 0.6976, 0.519, 0.9088], ["O", 0.6109, 0.4288, 0.6998], ["O", 0.1671, 0.4981, 0.6913], ["Hf", 0.6656, 0.3207, 0.8332], ["O", 0.332, 0.3468, 0.6907], ["N", 0.7675, 0.2882, 0.7977], ["Hf", 0.8097, 0.4677, 0.9375], ["O", 0.0068, 0.1775, 0.6895], ["O", 0.4648, 0.6504, 0.688], ["Ga", 0.559, 0.0049, 0.7402], ["O", 0.18, 0.4962, 0.9179], ["Hf", 0.8375, 0.9881, 0.9328], ["Ga", 0.698, 0.1672, 0.8937], ["O", 0.864, 0.1608, 0.9612], ["O", 0.6415, 0.6639, 0.7304], ["O", 0.0373, 0.3413, 0.8193], ["N", 0.7149, 0.187, 0.8546], ["O", 0.3193, 0.8146, 0.6868], ["O", 0.1608, 0.1645, 0.7861], ["N", 0.3346, 0.1571, 0.9599], ["Ga", 0.1835, 0.5012, 0.733], ["O", 0.8985, 0.969, 0.8693], ["O", 0.4879, 0.2153, 0.8028], ["O", 0.5713, 0.7462, 0.8214]]}, "definitions": "The barrier for holes is the channel's valence edge less the insulator's, and that for electrons is the insulator's conduction edge less the channel's. By our own rule, the glass's valence edge passes over one filled level for every 20 anions, which in oxides usually puts it 0.2 to 0.7 eV under the highest, and with nitrogen can put it further. Its conduction edge passes over up to as many empty levels that are spread over fewer than ten atoms.", "run_times": ["r²SCAN and HSE06 on the channel's crystal (4 atoms): 11 s on 16 vCPUs (Intel Xeon).", "melt, quench and vibrations of the glass with PET-MAD, 6 runs (112 atoms): 1,540 to 2,683 s each on 4 vCPUs (AMD EPYC, Intel Xeon).", "r²SCAN relaxation of the glass in the DFT code, 6 runs (112 atoms): 340 to 745 s each on 16 vCPUs (AMD EPYC, Intel Xeon).", "levels of the glass in the DFT code, once with HSE06 and twice with dielectric-dependent PBE0, 6 runs (112 atoms): 468 to 1,020 s each on 16 vCPUs (AMD EPYC).", "melt and quench of the insulator on the channel with PET-MAD, 10 runs (294 atoms): 734 to 3,215 s each on 16 vCPUs (AMD EPYC, Intel Xeon).", "r²SCAN relaxation of the stack in the DFT code, 10 runs (384 atoms): 381 to 881 s each on 16 vCPUs (AMD EPYC, Intel Xeon)."]}